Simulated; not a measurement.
{"material": "amorphous Co₇₆B₁₃Zr₁₁", "nominal_atomic_percent": {"B": 13.0, "Co": 76.0, "Zr": 11.0}, "how_its_cells_were_made": "The learned potential PET-OMat-S 1.0 cooled 4 melts of about 100 atoms (starting temperature 2800 to 3400 K) at 77 to 94 K/ps, with its pressure corrected to DFT's, to 45% of their starting temperature, and then to 300 K in a few ps. VASP, in r²SCAN at one k-point, with collinear spin from a ferromagnetic start, then relaxed each glass's atoms and volume at 0 K. So fast a quench leaves more disorder than a real glass has, and the composition may really crystallise or unmix.", "cell": "Number 2 of 4. One cell's values scatter about the glass's.", "atoms_in_the_cell": {"B": 13, "Co": 77, "Zr": 11}, "structure": {"method": "A learned potential's quench, relaxed in r²SCAN by VASP.", "cubic_cell_side_angstrom": 10.469, "positions_angstrom": {"B": [[10.18, 5.07, 0.89], [2.53, 5.49, 2.59], [7.4, 6.95, 0.57], [1.15, 8.76, 10.33], [9.97, 4.66, 7.41], [9.79, 1.63, 8.65], [4.27, 1.93, 4.19], [2.54, 3.21, 7.64], [7.4, 7.84, 7.37], [5.51, 0.16, 1.4], [4.6, 6.85, 0.46], [9.55, 3.33, 3.59], [0.71, 4.02, 10.29]], "Co": [[9.98, 9.36, 1.05], [8.27, 9.48, 8.45], [9.11, 3.22, 9.7], [6.5, 0.19, 10.16], [9.05, 0.4, 6.74], [5.94, 4.02, 2.12], [10.09, 4.56, 5.25], [5.93, 7.92, 5.86], [8.75, 8.58, 6.15], [2.74, 4.08, 9.53], [1.91, 10.38, 0.78], [0.44, 5.37, 2.76], [4.46, 2.74, 8.09], [1.88, 8.3, 5.96], [0.68, 3.3, 8.43], [8.87, 0.92, 0.01], [2.48, 1.55, 8.89], [7.78, 2.26, 3.22], [9.91, 8.37, 3.28], [7.74, 8.29, 2.3], [0.91, 1.96, 0.2], [9.79, 1.85, 5.0], [1.23, 3.05, 6.06], [0.22, 10.43, 9.38], [1.51, 7.25, 8.88], [4.15, 10.22, 10.36], [8.08, 6.06, 6.21], [5.11, 1.5, 6.11], [8.03, 4.7, 8.17], [4.15, 4.85, 7.44], [9.52, 6.98, 0.95], [3.83, 9.83, 2.28], [0.19, 9.09, 7.36], [7.78, 7.68, 4.4], [0.7, 1.08, 7.27], [6.01, 6.19, 7.41], [7.38, 1.63, 5.63], [7.97, 6.89, 9.08], [5.82, 3.25, 4.38], [6.26, 3.93, 6.67], [9.93, 8.11, 9.42], [8.42, 10.22, 4.32], [4.84, 0.52, 8.31], [3.87, 5.06, 1.14], [1.07, 2.94, 3.6], [10.2, 6.86, 4.99], [3.6, 3.54, 3.13], [3.07, 8.15, 0.21], [6.53, 5.59, 4.55], [10.12, 5.51, 9.33], [5.62, 7.69, 3.49], [0.14, 9.84, 5.1], [1.83, 3.71, 1.51], [7.93, 8.9, 0.12], [7.33, 2.55, 0.89], [1.23, 7.83, 1.76], [1.64, 5.95, 0.49], [9.21, 2.85, 7.05], [1.79, 9.47, 3.32], [3.56, 3.32, 5.72], [5.61, 8.6, 1.17], [6.0, 6.25, 1.76], [6.74, 10.02, 6.72], [3.63, 7.26, 2.29], [4.38, 9.63, 6.4], [1.78, 7.09, 3.91], [9.95, 6.81, 7.36], [2.7, 1.37, 2.7], [8.0, 3.77, 5.07], [8.1, 4.99, 0.36], [3.82, 7.36, 6.97], [3.71, 8.52, 4.49], [3.63, 6.33, 9.17], [1.93, 4.82, 4.49], [5.4, 1.73, 2.54], [7.53, 0.2, 1.9], [9.69, 3.28, 1.61]], "Zr": [[2.6, 9.53, 8.33], [5.78, 4.83, 9.75], [10.29, 0.86, 2.62], [1.75, 5.57, 6.95], [2.44, 0.73, 5.3], [8.39, 5.48, 2.9], [4.19, 5.75, 4.72], [5.59, 8.32, 9.01], [5.84, 10.26, 4.06], [7.11, 1.91, 8.41], [4.13, 2.26, 0.44]]}}, "density": {"method": "The volume that VASP's r²SCAN gave after the learned potential's quench.", "known_error": "Against 31 measured amorphous metals it was 3% high on average, and its root-mean-square error in a change was 9%.", "g_per_cm3": 8.22}}